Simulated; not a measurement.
{"formula": "LiZnP", "space_group": "F-43m", "property": "the gap in a hybrid made for molecules, with unscreened exchange at long range", "method": {"name": "a long-range corrected hybrid, starting from the crystal as relaxed in r²SCAN", "program": "dft", "settings": {"hybrid": "CAM-B3LYP"}, "run_in": "CAM-B3LYP", "as_run": ["The DFT code calculated the crystal as relaxed in r²SCAN, with no atom moved, in CAM-B3LYP, which has 19% exact exchange at short range and 65% at long range, with parameters fitted to molecules."], "in_general": "CAM-B3LYP (Yanai et al., 2004) and LC-ωPBE (Vydrov and Scuseria, 2006) lack a crystal's screening. Spin–orbit coupling and zero-point motion are left out. Allowing for those, in our tests CAM-B3LYP's gaps were 1 to 3 eV too wide in semiconductors and main-group oxides, and LC-ωPBE's 4 to 5, reaching 5 and 7 with partly filled d shells. CAM-B3LYP was within about 1 eV in alkali halides and alkaline-earth fluorides. The DFT code gives the levels and the moments. Our own scripts find the band edges, taking levels between the k-mesh's points from a like hybrid of shorter range."}, "notes": ["The DFT code calculated the crystal as relaxed in r²SCAN, with no atom moved, in CAM-B3LYP, which has 19% exact exchange at short range and 65% at long range, with parameters fitted to molecules."], "structure": {"cell": {"a": 5.705}, "sites": [["Li", "4a", 0, 0, 0], ["Zn", "4b", 0.5, 0.5, 0.5], ["P", "4c", 0.25, 0.25, 0.25]], "relaxed_in": "r²SCAN", "starting_structure": "a measured one from the Crystallography Open Database"}, "values": {"band_gap_by_CAM-B3LYP_in_eV": 4.51}, "notes_on_the_results": {"notes": ["Band gap (CAM-B3LYP): 4.51 eV, indirect, from Γ to X. The least direct gap is 5.10 eV, at Γ. r²SCAN's own gap is 1.58 eV, and its least direct gap is 2.17 eV."]}, "run_times": {"this_calculation": ["CAM-B3LYP single point (3 atoms, 6×6×6 k-mesh): 4 s on 16 vCPUs (AMD EPYC)."]}}